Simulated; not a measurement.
{"formula": "Ba3Ce2(CO3)5F2", "space_group": "C2/m", "property": "relaxed structure and formation energy", "method": {"name": "r²SCAN+U (U = 1 eV on Ce)", "program": "dft", "known_error": "On oxides and halides of Ce and uranium in our tests, it missed measured formation enthalpies by 0.04 eV per atom on average."}, "notes": ["A learned potential took the relaxation's first steps, and DFT finished it. No distortion of lower symmetry was looked for, except any that an order of spins or orbitals brings, so the crystal may be unstable against one.", "The hull is built from a list of measured and predicted phases of these elements, in the same method. Most of those were relaxed by a learned potential and then loosely by DFT, which in a few left the potential's cell as it was.", "The energies of the metals with a U, and of O₂, F₂ and Cl₂, each have a shift that is fitted to measured formation enthalpies.", "In our tests on fluorides of Cr and Co, the method favoured the metal's higher valence by about 0.2 eV per metal atom, which bears on the energy above the hull.", "A label such as Ba1 counts that element's sites, in the structure's order.", "The electrons with a U may settle in several states, and this is the lowest that a search found in this cell. The moment on Ce is the spin alone, without the orbital moment, which opposes the spin and is usually larger.", "In our tests on UO₂, CeO₂ and CeF₃, the gap in r²SCAN+U was about 1 to 3 eV too narrow (against the measured gaps in Chen and Kaltsoyannis, J. Phys. Chem. C 126, 11426, 2022; Lukens et al., Chemical Science, 2023; and Itoh et al., Journal of Luminescence, 2009).", "r²SCAN+U can choose the wrong magnetic order, or give one to a crystal that really has none."], "caution": "Some of these results are doubtful; see the notes after them.", "values": {"formation_energy_eV_per_atom": -2.75, "energy_above_hull_meV_per_atom": 1, "band_gap_eV": 1.99, "gap_is_direct": true, "least_direct_gap_eV": 1.99, "density_g_per_cm3": 4.77, "volume_Å3_per_atom": 13.29, "magnetic_order": "ferromagnetic", "kind_of_order_is_decided_in_this_method": false, "net_moment_μB_per_formula_unit": 2.0, "dimensions_of_bonding": 3, "is_polar": false, "nearest_neighbours_Å": {"C–O": 1.28, "Ce–F": 2.37, "Ba–O": 2.68}, "neighbours": {"Ba1": "12 O (4 at 2.95, 4 at 2.97 and 4 at 2.98 Å)", "Ba2": "6 O (4 at 2.85 and 2 at 2.91 Å) and 6 F (2 at 2.94 and 4 at 3.00 Å) [BaO₆F₆ icosahedron]", "Ba3": "7 O at 2.72 to 2.91 Å and 3 F (1 at 2.72 and 2 at 2.88 Å)", "Ba4": "11 O at 2.68 to 2.99 Å", "Ce1 and Ce2": "1 F at 2.37 to 2.40 Å and 9 O at 2.46 to 2.71 Å", "C1, C2, C3, C4 and C5": "3 O at 1.28 to 1.29 Å", "O1, O4 and O6": "1 C at 1.28 to 1.29 Å, 2 Ce at 2.64 to 2.71 Å and 1 Ba at 2.72 to 2.91 Å", "O2, O5, O7, O8, O9 and O10": "1 C at 1.28 to 1.29 Å, 1 Ce at 2.46 to 2.65 Å and 2 Ba at 2.77 to 2.99 Å", "O3": "1 C at 1.28 Å and 3 Ba (1 at 2.68 and 2 at 2.88 Å)", "F1 and F2": "1 Ce at 2.37 to 2.40 Å and 3 Ba at 2.72 to 3.00 Å"}, "shortest_distances_of_other_pairs_Å": {"Ce–C": 3.02, "Ba–C": 3.19, "Ba–Ce": 4.0}, "lowest_mixture_of_other_formulas": [{"formula": "Ba2Ce(CO3)3F", "space_group": "P2_1/m", "share_of_atoms": 0.593, "formation_energy_eV_per_atom": -2.719, "structure_is_from": "the Materials Project"}, {"formula": "BaCe(CO3)2F", "space_group": "P-3c1", "share_of_atoms": 0.407, "formation_energy_eV_per_atom": -2.797, "structure_is_from": "the Materials Project"}], "energy_above_that_mixture_meV_per_atom": 1}, "measured": ["Measured: density 4.81 g/cm³ (cebaite-(Ce), monoclinic, calculated from X-ray cell).", "Measured: volume 13.35 Å³/atom (diffraction)."], "structure": {"cell": {"a": 21.415, "b": 5.088, "c": 13.222, "beta": 94.74}, "sites": [["Ba", "2a", 0, 0, 0], ["Ba", "2d", 0, 0.5, 0.5], ["Ba", "4i", 0.1858, 0, 0.5952], ["Ba", "4i", 0.3076, 0, 0.8992], ["Ce", "4i", 0.1004, 0, 0.3148], ["Ce", "4i", 0.395, 0, 0.2116], ["C", "4i", 0.0411, 0, 0.7006], ["C", "4i", 0.15, 0, 0.9601], ["C", "4i", 0.2543, 0, 0.2243], ["C", "4i", 0.3392, 0, 0.598], ["C", "4i", 0.4516, 0, 0.8535], ["O", "4i", 0.0992, 0, 0.7344], ["O", "4i", 0.1943, 0, 0.2196], ["O", "4i", 0.2055, 0, 0.0032], ["O", "4i", 0.3976, 0, 0.6319], ["O", "4i", 0.4904, 0, 0.1139], ["O", "8j", 0.0121, 0.2188, 0.6869], ["O", "8j", 0.0781, 0.2809, 0.1593], ["O", "8j", 0.1208, 0.2186, 0.9413], ["O", "8j", 0.1893, 0.2799, 0.4158], ["O", "8j", 0.2149, 0.2829, 0.7757], ["F", "4i", 0.0727, 0, 0.4846], ["F", "4i", 0.3754, 0, 0.3876]], "relaxed_in": "r²SCAN+U (U = 1 eV on Ce)", "before_relaxation": {"source": "a calculated one from the Materials Project", "space_group": "C2/m", "cell": {"a": 21.629, "b": 5.148, "c": 13.404, "beta": 94.68}, "sites": [["Ba", "2a", 0, 0, 0], ["Ba", "2d", 0, 0.5, 0.5], ["Ba", "4i", 0.1862, 0, 0.5952], ["Ba", "4i", 0.3077, 0, 0.8997], ["Ce", "4i", 0.0998, 0, 0.3148], ["Ce", "4i", 0.3945, 0, 0.212], ["C", "4i", 0.0413, 0, 0.7001], ["C", "4i", 0.1503, 0, 0.9589], ["C", "4i", 0.2537, 0, 0.225], ["C", "4i", 0.3395, 0, 0.5978], ["C", "4i", 0.4521, 0, 0.8528], ["O", "4i", 0.0993, 0, 0.7339], ["O", "4i", 0.1937, 0, 0.2204], ["O", "4i", 0.2055, 0, 0.0031], ["O", "4i", 0.3978, 0, 0.6319], ["O", "4i", 0.4898, 0, 0.115], ["O", "8j", 0.0123, 0.2182, 0.6862], ["O", "8j", 0.0776, 0.2812, 0.1597], ["O", "8j", 0.1213, 0.2184, 0.9397], ["O", "8j", 0.189, 0.2803, 0.4161], ["O", "8j", 0.2154, 0.2834, 0.7751], ["F", "4i", 0.0738, 0, 0.4824], ["F", "4i", 0.3751, 0, 0.3846]]}}, "notes_on_the_results": {"notes": ["The lowest orders that were compared lie within 1 meV per magnetic atom of each other, so in this method the crystal would order only below about 10 K, if at all, unless other pairs of spins couple more strongly.", "Through its 6 to 12 O and 0 to 6 F, each Ba shares faces with 0 to 6 Ce, edges with 5 to 7 Ba, 0 to 6 Ce and 0 to 6 C, and corners with 0 to 2 Ba, 0 to 2 Ce and 0 to 6 C. Through its 9 O and 1 F, each Ce shares faces with 3 Ba, edges with 3 Ba and 3 C, and corners with 2 Ba, 4 Ce and 3 C. Through its 3 O, each C shares edges with 0 to 3 Ba and 0 to 3 Ce, and corners with 0 to 3 Ba and 0 to 3 Ce.", "The formation energy is relative to bcc Ba, Ce's fitted energy, graphite, O₂'s fitted energy and F₂'s fitted energy.", "Learned potentials relaxed some other structures of this formula and put them higher, and DFT didn't calculate them. The nearest is in space group Cm, and is estimated to lie about 115 meV per atom higher.", "The relaxed crystal is itself among the listed phases, one from the Materials Project, and the Materials Project or the COD lists a sample in its space group.", "The magnetic order is undecided, since the lowest states are too close to rank with confidence.", "Occupations of the f shells' natural orbitals, out of 1 for each spin, with U = 1 eV on Ce: Ce1, majority 1.00, 0.02 × 4, 0.01 × 2 and minority 0.02, 0.01 × 5, 0.00; Ce2, majority 1.00, 0.02 × 3, 0.01 × 3 and minority 0.02, 0.01 × 5, 0.00.", "The band gap is direct, at the zone-boundary point k = (1, 0, 0). Both edges of the gap belong to the majority spin. The conduction bands are as low at the zone-boundary point k = (1, 0, −0.5), to within 0.01 eV. Here k is in the reciprocal axes of the conventional cell."]}, "run_times": {"relaxation_and_ground_state": ["The learned potential PET-MAD, first guess at the structure, which DFT may not use (54 atoms): 27 s on 4 vCPUs (AMD EPYC).", "r²SCAN+U single point, with its SCF unconverged (54 atoms, 25 k-points, spin-polarised): 4.6 min on 16 vCPUs (AMD EPYC).", "r²SCAN+U single point, 35 runs (spin-polarised): from 46 s (54 atoms, 10 k-points, light settings) to 10 min (54 atoms, 25 k-points) on 16 vCPUs (AMD EPYC), summing to 73 min.", "r²SCAN+U single point (54 atoms, 10 k-points, light settings): 97 s on 4 vCPUs (AMD EPYC).", "r²SCAN+U search for the lowest filling of the orbitals, 2 runs (54 atoms, 9 k-points, spin-polarised, light settings): 47 s to 6.9 min each on 16 vCPUs (AMD EPYC).", "r²SCAN+U relaxation (54 atoms, 25 k-points, spin-polarised, 9 steps): 10 min on 16 vCPUs (AMD EPYC).", "r²SCAN+U single point with band energies, 2 runs (54 atoms, 60 k-points, spin-polarised): 5.7 min (bands at 30 k-points) and 5.9 min (bands at 27 k-points) on 16 vCPUs (AMD EPYC).", "Together these used 29 vCPU-hours."]}}